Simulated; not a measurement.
{"material": "amorphous SiO₂/largely crystalline HfO₂ with an oxide layer of 75% Ti and 25% Pr", "family": "dipole layers between amorphous silica and largely crystalline hafnia", "design": {"dopant": "Ti", "codopant": "Pr", "share": 25}, "added_cations_1e14_per_cm2": {"Pr": 1.81, "Ti": 5.44}, "method": "Learned potentials made this structure. NEP89 quenched the two films, and PET-MAD relaxed them, and then, with every mass set to 25 u, melted the middle of the stack at 5000 K, held it at 3200 K for 4.5 ps, cooled it to 1400 K in 9 ps and then to 100 K, and relaxed it. r²SCAN in our DFT code at 500 eV (PAW, Γ point, dipole correction) then relaxed it for up to 12 steps, towards 0.12 eV/Å. Atoms tagged 0 stayed where the potentials put them, and those tagged 2 moved as one body. The undoped stacks' and crystalline oxides' values were calculated beforehand in our DFT code, with the same PAW files. A threshold shift is the vacuum step of a blank, which is the same stack with a layer of HfO₂, less this stack's. The learned potential is poor for open 4f shells, so it melted La in place of Pr, and only the DFT relaxation tells the two apart. There Pr is trivalent, with its 4f electrons held in the core, so their levels are left out of the gap.", "check_against_measurements": "This method missed its check: for six elements, differences between mean shifts were 0.32 V off, where 0.25 was allowed and predicting no change gives 0.44. That supports a large change's direction, and not its size. The other quantities are unchecked. No measured shift was compared for Pr. Measured with Ti alone, in other stacks: about +0.25 V for 1 nm of its oxide (Maeng et al., Applied Physics Letters 96, 082905, 2010).", "limits": "There is no silicon channel, gate metal or fixed charge, and the layer was put at the interface by hand. The potentials have no explicit long-range electrostatics. PET-MAD's energies favour large dipoles more than r²SCAN's do, so it probably exaggerates differences between layers. The slab's free faces can set its gap. The melt's height is fixed by an assumed volume for each oxide, which the added thickness mostly repeats.", "note": "This is one small glass. Its step scatters from glass to glass by 0.6 to 1.2 V, depending on the layer, so only the mean of many is a prediction. A state's shares are as our DFT code divides it among the atoms, and another division would give other shares.", "caution": "Some of these results are doubtful; see the notes after them.", "zero_of_the_shifts": "The blank only adds HfO₂ to HfO₂, which should shift nothing, yet its vacuum step lies 0.26 ± 0.05 V from that of the stack with no layer, for an unknown cause. So the zero of these shifts is unsure by about that much, and those from the blank were mostly more negative than the measured ones. This layer's mean shift is negative from the blank and positive from the stack with no layer, so the calculation doesn't show which way it moves a threshold.", "threshold_shift_of_all_cells_V": {"mean": -0.144, "standard_error": 0.068, "cells": 127, "mean_from_the_stack_with_no_layer": 0.122}, "r2SCAN": {"vacuum_step_hafnia_less_silica_eV": -0.668, "slab_gap_eV": 3.252, "highest_filled_state_shares": {"Si": 0.0, "O": 0.96, "Hf": 0.04, "Ti": 0.0, "Pr": 0.0}, "lowest_empty_state_shares": {"Si": 0.0, "O": 0.2, "Hf": 0.04, "Ti": 0.76, "Pr": 0.0}, "threshold_shift_V": -0.58, "largest_force_left_eV_per_angstrom": 0.601, "dopants": {"Pr": {"effective_coordination_number": 6.11, "oxygen_bond_angstrom": 2.467, "share_of_its_oxygens_on_Si": 0.42, "share_of_its_oxygens_on_Hf": 0.5}, "Ti": {"effective_coordination_number": 4.17, "oxygen_bond_angstrom": 1.858, "share_of_its_oxygens_on_Si": 0.28, "share_of_its_oxygens_on_Hf": 0.56}}, "Si_O_Si_bridges": 42, "oxygens_on_one_Si": 11, "O_O_bonds": 0}, "structure_from_the_learned_potentials": {"cell_angstrom": [10.5, 10.5, 29.0], "elements": "Si O O O O O O Si O Si O O Si O Si Si O O O O O O O Si O Si Si Si O Si O O Si O Si O O O Si Si O O O O O O Si Si O O O O O O Si Si O O O O O Si Si O O O O Si O Si O Si Hf O O Hf O O Hf Hf Hf O O Hf O O Hf O O O O O O Hf Hf O O Hf O O O O O O O O Hf O O Hf O O Hf Hf O O Hf O O O O O O Hf O Hf O O O Hf O O O Hf Hf Hf Hf O O O O O Hf Hf Ti Pr O O Ti O O Ti Ti O O O O O O O O Ti O O Pr Ti O", "tags": "11101010101011101001100101010110001111101001011000011100110100110100000121111222111222112121221211121112111222122122121122212111121221212121222211111111111111111111111", "positions_angstrom": [[6.77, 4.256, 13.254], [9.676, 0.41, 13.509], [0.63, 3.121, 12.371], [4.388, 4.452, 6.108], [4.33, 6.386, 10.249], [7.135, 4.186, 6.04], [3.046, 2.388, 11.746], [8.097, 5.47, 6.416], [6.19, 3.462, 11.946], [2.338, 1.19, 5.852], [6.541, 1.567, 9.857], [5.652, 2.505, 7.485], [5.553, 7.279, 9.645], [6.956, 6.453, 9.95], [8.662, 6.006, 13.12], [0.326, 8.301, 8.477], [5.564, 8.745, 10.285], [5.387, 7.601, 8.085], [7.51, 8.94, 7.019], [8.186, 1.895, 11.989], [4.209, 6.051, 12.887], [2.685, 3.723, 7.82], [7.8, 0.941, 7.609], [1.809, 3.377, 11.306], [9.202, 10.196, 5.463], [7.208, 2.642, 10.931], [0.176, 9.542, 5.795], [3.317, 6.226, 11.502], [9.549, 5.746, 5.715], [3.438, 0.996, 10.974], [8.003, 9.141, 11.413], [5.148, 8.707, 5.823], [6.307, 1.23, 8.257], [0.181, 9.492, 7.409], [1.676, 8.854, 11.028], [5.586, 8.345, 12.881], [9.526, 8.123, 9.449], [1.775, 2.264, 17.918], [7.364, 5.101, 9.137], [5.132, 10.328, 6.08], [1.008, 8.262, 15.31], [1.743, 5.409, 5.88], [5.978, 4.854, 8.322], [2.361, 4.926, 11.312], [0.517, 6.892, 7.687], [3.442, 1.496, 9.416], [5.451, 6.903, 13.51], [0.481, 6.482, 6.113], [0.49, 7.967, 5.327], [2.345, 2.781, 5.394], [3.814, 0.568, 5.534], [2.312, 10.327, 11.261], [1.602, 8.601, 9.422], [8.429, 4.38, 13.202], [2.765, 4.144, 6.25], [6.256, 7.944, 6.755], [7.852, 3.847, 10.045], [4.629, 1.916, 18.968], [8.501, 5.274, 7.991], [4.777, 0.465, 11.703], [6.557, 0.323, 5.417], [7.849, 10.387, 6.348], [8.158, 1.025, 13.428], [0.175, 8.823, 11.651], [1.267, 0.123, 5.222], [1.324, 2.88, 9.796], [5.297, 0.058, 7.705], [2.272, 2.344, 8.565], [1.971, 1.234, 7.436], [5.749, 4.013, 6.931], [7.004, 6.656, 6.136], [9.27, 8.226, 11.059], [9.894, 2.276, 23.342], [9.802, 7.936, 19.558], [8.656, 5.801, 18.914], [2.998, 7.154, 18.692], [2.554, 0.384, 16.411], [3.496, 4.025, 23.769], [2.054, 7.524, 22.247], [4.645, 5.774, 23.335], [5.536, 8.668, 16.293], [2.197, 1.549, 14.199], [5.877, 0.207, 16.136], [9.892, 5.776, 23.351], [5.894, 5.774, 21.75], [5.936, 0.523, 23.716], [0.284, 5.824, 16.067], [1.592, 4.139, 20.17], [8.745, 7.527, 23.778], [5.493, 6.908, 15.1], [8.748, 0.532, 23.777], [2.114, 0.551, 20.07], [8.746, 4.024, 23.772], [4.643, 9.271, 23.341], [0.178, 5.659, 19.692], [0.644, 9.269, 21.766], [6.8, 0.167, 13.253], [8.199, 4.038, 17.967], [3.51, 7.536, 16.763], [0.687, 4.027, 23.715], [9.499, 6.585, 14.347], [6.202, 7.395, 17.858], [6.401, 4.822, 17.648], [3.172, 9.272, 21.953], [9.778, 3.681, 19.269], [6.755, 0.509, 20.191], [0.588, 9.42, 19.661], [8.424, 2.277, 21.953], [0.688, 0.526, 23.716], [7.31, 7.526, 22.244], [9.661, 10.202, 16.413], [3.496, 7.524, 23.768], [9.895, 9.275, 23.353], [5.847, 5.874, 19.414], [8.423, 9.278, 21.966], [3.168, 5.774, 21.952], [7.766, 0.551, 16.649], [0.651, 2.275, 21.76], [6.85, 3.966, 20.032], [9.579, 7.448, 16.782], [0.642, 5.779, 21.764], [3.175, 2.273, 21.959], [5.937, 4.031, 23.716], [0.666, 2.318, 19.62], [3.497, 0.522, 23.772], [5.925, 9.144, 19.605], [1.848, 4.519, 15.802], [1.69, 7.408, 20.19], [7.458, 2.085, 18.026], [7.31, 0.527, 22.249], [1.13, 6.077, 17.969], [8.422, 5.777, 21.963], [5.936, 7.52, 23.712], [8.296, 7.721, 18.278], [7.307, 4.027, 22.244], [3.174, 0.632, 18.3], [4.643, 2.274, 23.348], [4.049, 5.424, 18.637], [5.897, 2.28, 21.765], [4.61, 9.668, 18.159], [0.686, 7.526, 23.725], [5.897, 9.27, 21.759], [2.058, 4.024, 22.243], [2.06, 0.523, 22.245], [2.457, 9.022, 16.092], [4.608, 1.13, 14.396], [4.544, 7.588, 19.906], [1.966, 9.129, 18.158], [9.503, 8.753, 15.453], [7.466, 9.591, 18.213], [7.628, 8.86, 15.59], [1.957, 2.594, 16.008], [0.503, 1.808, 13.706], [3.805, 2.71, 15.97], [9.4, 4.586, 16.504], [2.5, 7.616, 11.68], [6.833, 6.019, 13.061], [9.073, 6.727, 11.744], [3.984, 9.281, 15.03], [7.133, 7.547, 20.139], [7.909, 1.656, 14.92], [6.22, 2.167, 19.652], [5.908, 3.903, 14.513], [0.18, 2.494, 15.279], [4.491, 4.909, 16.249], [6.209, 9.605, 11.76], [10.102, 0.591, 19.401]]}, "structure_after_r2SCAN": {"cell_angstrom": [10.5, 10.5, 29.0], "elements": "Si O O O O O O Si O Si O O Si O Si Si O O O O O O O Si O Si Si Si O Si O O Si O Si O O O Si Si O O O O O O Si Si O O O O O O Si Si O O O O O Si Si O O O O Si O Si O Si Hf O O Hf O O Hf Hf Hf O O Hf O O Hf O O O O O O Hf Hf O O Hf O O O O O O O O Hf O O Hf O O Hf Hf O O Hf O O O O O O Hf O Hf O O O Hf O O O Hf Hf Hf Hf O O O O O Hf Hf Ti Pr O O Ti O O Ti Ti O O O O O O O O Ti O O Pr Ti O", "tags": "11101010101011101001100101010110001111101001011000011100110100110100000121111222111222112121221211121112111222122122121122212111121221212121222211111111111111111111111", "positions_angstrom": [[6.691, 4.337, 13.276], [9.391, 0.346, 13.685], [0.573, 3.18, 12.25], [4.388, 4.452, 6.108], [4.316, 6.507, 10.289], [7.135, 4.186, 6.04], [3.055, 2.486, 11.69], [8.097, 5.47, 6.416], [6.133, 3.414, 12.018], [2.338, 1.19, 5.852], [6.542, 1.598, 9.854], [5.652, 2.505, 7.485], [5.546, 7.363, 9.654], [6.928, 6.5, 9.938], [8.606, 6.043, 12.995], [0.326, 8.301, 8.477], [5.584, 8.867, 10.205], [5.387, 7.601, 8.085], [7.51, 8.94, 7.019], [8.189, 1.897, 11.96], [4.168, 6.138, 12.908], [2.685, 3.723, 7.82], [7.8, 0.941, 7.609], [1.792, 3.452, 11.253], [9.202, 10.196, 5.463], [7.18, 2.677, 10.947], [0.176, 9.542, 5.795], [3.283, 6.314, 11.518], [9.549, 5.746, 5.715], [3.397, 1.056, 10.937], [7.987, 9.256, 11.399], [5.148, 8.707, 5.823], [6.307, 1.23, 8.257], [0.181, 9.492, 7.409], [1.643, 8.91, 11.019], [5.551, 8.424, 12.742], [9.498, 8.187, 9.415], [1.459, 2.872, 17.802], [7.347, 5.144, 9.138], [5.132, 10.328, 6.08], [0.751, 9.331, 14.999], [1.743, 5.409, 5.88], [5.978, 4.854, 8.322], [2.344, 5.003, 11.288], [0.517, 6.892, 7.687], [3.461, 1.538, 9.385], [5.407, 7.042, 13.484], [0.481, 6.482, 6.113], [0.49, 7.967, 5.327], [2.345, 2.781, 5.394], [3.814, 0.568, 5.534], [2.266, 10.396, 11.178], [1.598, 8.575, 9.428], [8.331, 4.431, 13.062], [2.765, 4.144, 6.25], [6.256, 7.944, 6.755], [7.798, 3.914, 10.096], [4.195, 2.603, 18.795], [8.501, 5.274, 7.991], [4.733, 0.563, 11.657], [6.557, 0.323, 5.417], [7.849, 10.387, 6.348], [7.966, 1.148, 13.439], [0.131, 8.915, 11.613], [1.267, 0.123, 5.222], [1.315, 2.898, 9.765], [5.297, 0.058, 7.705], [2.272, 2.344, 8.565], [1.971, 1.234, 7.436], [5.749, 4.013, 6.931], [7.004, 6.656, 6.136], [9.23, 8.314, 11.02], [9.418, 2.917, 23.182], [9.39, 8.642, 19.155], [8.332, 6.487, 18.558], [2.547, 7.769, 18.484], [2.39, 1.069, 16.314], [3.02, 4.666, 23.609], [1.578, 8.164, 22.087], [4.168, 6.414, 23.175], [5.25, 9.226, 16.122], [1.968, 1.308, 13.808], [5.614, 0.763, 15.994], [9.416, 6.416, 23.19], [5.418, 6.415, 21.59], [5.46, 1.164, 23.556], [-0.162, 6.076, 16.006], [1.18, 4.787, 20.011], [8.268, 8.167, 23.617], [5.296, 7.287, 15.048], [8.272, 1.173, 23.617], [1.682, 1.193, 19.949], [8.269, 4.665, 23.612], [4.167, 9.911, 23.18], [-0.255, 6.325, 19.536], [0.168, 9.909, 21.605], [6.62, 0.298, 13.251], [7.764, 4.616, 17.919], [3.148, 8.184, 16.566], [0.211, 4.668, 23.555], [9.532, 6.541, 14.164], [5.856, 8.033, 17.702], [6.01, 5.443, 17.502], [2.696, 9.913, 21.793], [9.32, 4.333, 19.257], [6.278, 1.145, 20.044], [0.154, 10.077, 19.475], [7.947, 2.917, 21.793], [0.212, 1.166, 23.555], [6.833, 8.166, 22.083], [9.409, 10.823, 16.545], [3.02, 8.164, 23.608], [9.419, 9.915, 23.192], [5.417, 6.53, 19.247], [7.946, 9.918, 21.806], [2.692, 6.414, 21.792], [7.44, 1.115, 16.675], [0.174, 2.915, 21.6], [6.437, 4.618, 19.879], [9.43, 7.959, 16.372], [0.166, 6.419, 21.603], [2.699, 2.913, 21.798], [5.461, 4.671, 23.555], [0.257, 2.983, 19.484], [3.02, 1.162, 23.611], [5.593, 9.722, 19.455], [1.527, 4.99, 15.787], [1.237, 8.048, 20.013], [7.017, 2.68, 17.942], [6.834, 1.167, 22.089], [0.756, 6.62, 17.846], [7.945, 6.417, 21.802], [5.46, 8.161, 23.551], [7.973, 8.357, 17.784], [6.831, 4.667, 22.083], [2.83, 1.192, 18.254], [4.167, 2.914, 23.188], [3.639, 6.06, 18.386], [5.421, 2.921, 21.605], [4.297, 10.303, 17.992], [0.21, 8.166, 23.565], [5.421, 9.91, 21.598], [1.582, 4.664, 22.082], [1.583, 1.163, 22.084], [2.248, 9.745, 15.871], [4.41, 1.601, 14.15], [4.117, 8.204, 19.68], [1.621, 9.793, 18.014], [9.423, 9.57, 15.348], [7.161, 10.22, 18.188], [7.408, 9.378, 15.778], [1.664, 3.081, 15.946], [0.37, 1.823, 13.537], [3.421, 3.287, 15.458], [9.006, 4.774, 16.408], [2.448, 7.69, 11.726], [6.785, 6.124, 13.097], [8.996, 6.801, 11.638], [3.78, 9.852, 14.809], [6.725, 8.115, 19.984], [7.739, 2.001, 14.785], [5.768, 2.805, 19.536], [5.773, 4.136, 14.522], [0.103, 2.763, 15.022], [4.14, 5.406, 16.116], [6.189, 9.726, 11.703], [9.695, 1.273, 19.25]]}, "notes_on_the_results": {"known_limit": "Where our DFT code holds a lanthanide's 4f shell in the core, it uses pslibrary's PAW files with an added f projector. That projector was set by agreement with VASP, so a repeat in VASP isn't wholly independent. "}, "run_times": ["melt and quench of 2 cells with the learned potential PET-MAD, 64 runs (167 atoms): 2,218 to 6,392 s each on 4 vCPUs (AMD EPYC, Intel Xeon).", "r²SCAN relaxation in our DFT code, 128 runs (167 atoms): 130 to 1,013 s each on 16 vCPUs (AMD EPYC, Intel Xeon).", "HSE06 single point in our DFT code, 4 runs (167 atoms): 500 to 757 s each on 16 vCPUs (AMD EPYC)."]}